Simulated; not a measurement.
{"property": "XPS core-level shifts at a defect", "host": "zinc-blende GaP", "formula": "GaP", "space_group": "F-43m", "defect": "a vacancy of Ga next to a vacancy of P", "symbol": "v_Ga–v_P(-2)", "charge": -2, "series": ["Core-level shifts of the host's atoms around native defects in zinc-blende GaP"], "method": "Every value is calculated by DFT, and not measured, in the plane-wave PAW program VASP 6.6.1. The cell has 216 sites, on a lattice from r²SCAN in our DFT code, with one mean-value k-point, a cutoff of 410 eV, a finer grid for the density than usual and the PAW files Ga_GW and P_GW. The Ga that gets a hole has Ga_d_GW instead, whose d shell is in the valence, both with the hole and without, but not in the relaxation or the table of atoms. The start is the lowest state of this charge in an earlier search of many sites, shapes and spins, in r²SCAN and HSE06. Its relaxation is in the meta-GGA r²SCAN, as a closed shell. That state's bonds, charges and core levels are used to choose at most three atoms, within 5.5 Å of the defect. On that structure, r²SCAN, the screened hybrid HSE06 and the GGA PBEsol give each one's binding energy as the difference of two total energies (ΔSCF), without and with a whole core hole. Its electron leaves the cell, the valence electrons relax, and the atoms and the other core electrons are held. The hole has no spin, and there is no spin–orbit coupling. Such an energy holds a constant of the PAW file, so only its shift is given, from a reference in the same supercell. Our own code aligns each cell with the perfect one by its far atoms' core levels, and takes out the potential of a charged defect's images, as Kumagai and Oba's point charges (Phys. Rev. B 89, 195205) in the crystal's calculated static permittivity. Bader charges are from critic2, with the smooth valence density summed in the whole density's basins, so they can differ from all-electron ones. The warm-ups start from neutral atoms' density, which in a charged cell draws a harmless warning from VASP's mixer (BRMIX).", "definitions": "A positive shift is to a higher binding energy. It's that between two peaks of one sample, with one Fermi level, in the limit of few defects. A defect that moves the Fermi level also moves all the peaks together, which isn't counted. A charged defect's own potential is counted, with no screening by free carriers or by a nearby defect of the other sign. The initial-state part is from the Kohn–Sham core level in the ground state, and the screening part is the rest, which is negative where the electrons screen the hole better than at the reference. The final state is the one that an SCF with a closed shell reached, and there are no satellites, widths or intensities. Few atoms lie beside a dilute defect, so a shift doesn't show that its peak could be seen. A small v is a vacancy.", "lab_check": "This method missed its lab check, whose mark was a mean miss of 25%. On 36 shifts of a host's atom with one or two known bonds changed, r²SCAN's mean miss was 0.63 eV, or 56% of the measured shifts' mean size (59% in HSE06 and 52% in PBEsol). Of the 34 that were measured at 0.3 eV or more, it gave 33 the right sign and 1 almost no shift, but it gave the smaller shift of Si–H in silicon the wrong sign. All are lines of O, C, Si, Ge or As, so no metal's line was checked, and none was measured at a lone defect in a bulk crystal. They are of the same bond at a surface, at an interface or in a film, where its strain, screening and charge differ. Our shift was too large in 13 of the 14 where our defect was charged (mostly O–H), and too small in 15 of the 22 where it was neutral. On 6 shifts between two forms of a guest, mostly in heavily doped or implanted samples, r²SCAN's mean miss was 2.55 eV (89%), with every sign right. Most of that miss is from two shifts in SiO₂ between forms of opposite charge, which it made about 2.5 times too large.", "known_error": "In our tests in r²SCAN, a cell about twice as large moved 35 shifts at 16 charged defects by a mean 0.02 eV (1.5% of their mean size) and at most 0.08, and 12 shifts at 6 neutral ones by a mean 0.04 eV (6%) and at most 0.15, at a deep defect in silicon. A cutoff of 600 eV with harder PAW files for the light elements moved 20 shifts by a mean 0.01 eV (0.7%). Like atoms' core levels in the perfect cells differ by up to 0.04 eV, and mostly by under 0.01, so a shift of under 0.1 eV means little. Searching 61 defects again, with three times the random moves, found a lower state at 7 of their 183 stable charges (4%).", "notes": ["With one k-point, atoms that should be alike beside a deep defect in silicon can differ in their places and shifts, and the most shifted of them is the one given. This host has shown the same error.", "In our tests on a few gas molecules, the frozen core of this PAW file for P made P 2p shifts about 8% larger than all-electron ΔSCF's in PySCF."], "lines": [{"line": "Ga 2p", "atom": "Ga1", "which": "the Ga whose bonds the defect changes most, or one of several such, which is on or near a site of its own, 2.0 Å from the nearest part of the defect", "neighbours_in_r²SCAN": "3 P at 2.41 to 2.49 Å and 1 Ga at 2.96 Å", "Bader_charge_in_r²SCAN_e": 0.55, "against": "the line of Ga in the perfect crystal", "shift_eV": {"r²SCAN": -0.67, "HSE06": -0.62, "PBEsol": -0.65}, "agreement_between_methods": "The three methods agree on the sign. They span 0.05 eV, or 8% of their mean size.", "parts_in_r²SCAN_eV": {"initial_state": -0.53, "screening": -0.14}, "alignment_and_images_included_in_r²SCAN_eV": -0.51, "reference_sites_in_r²SCAN": [{"neighbours": "4 P at 2.36 Å", "Bader_charge_e": 0.8}]}, {"line": "P 2p", "atom": "P5", "which": "the P whose bonds the defect changes most, or one of several such, which is on or near a site of its own, 2.1 Å from the nearest part of the defect", "neighbours_in_r²SCAN": "3 Ga at 2.31 to 2.32 Å", "Bader_charge_in_r²SCAN_e": -0.7, "against": "the line of P in the perfect crystal", "shift_eV": {"r²SCAN": -1.45, "HSE06": -1.47, "PBEsol": -1.33}, "agreement_between_methods": "The three methods agree on the sign. They span 0.14 eV, or 10% of their mean size.", "parts_in_r²SCAN_eV": {"initial_state": -1.45, "screening": 0.0}, "alignment_and_images_included_in_r²SCAN_eV": -0.51, "reference_sites_in_r²SCAN": [{"neighbours": "4 Ga at 2.36 Å", "Bader_charge_e": -0.8}]}, {"line": "Ga 2p", "atom": "Ga17", "which": "of the Ga at and around the defect, the one with the largest initial-state shift, which is on or near a site of its own, 3.8 Å from the nearest part of the defect", "neighbours_in_r²SCAN": "4 P at 2.31 to 2.39 Å", "Bader_charge_in_r²SCAN_e": 0.77, "against": "the line of Ga in the perfect crystal", "shift_eV": {"r²SCAN": -0.85, "HSE06": -0.86, "PBEsol": -0.79}, "agreement_between_methods": "The three methods agree on the sign. They span 0.07 eV, or 8% of their mean size.", "parts_in_r²SCAN_eV": {"initial_state": -0.83, "screening": -0.02}, "alignment_and_images_included_in_r²SCAN_eV": -0.5, "reference_sites_in_r²SCAN": [{"neighbours": "4 P at 2.36 Å", "Bader_charge_e": 0.8}]}], "structure_in_r²SCAN": {"shape": "A 4-fold site of P is empty. A 4-fold site of Ga is empty. The two empty sites are 2.36 Å apart.", "largest_force_eV_per_Å": 0.03, "primitive_cell_Å": ["2.7260 -2.7260 0.0000", "-2.7260 0.0000 -2.7260", "2.7260 2.7260 0.0000"], "supercell_matrix": [[-3, -6, -3], [-3, 0, 3], [-3, 0, -3]], "nearest_image_Å": 16.4}, "run_times": ["r²SCAN relaxation in VASP, with core levels and a triplet's single point (214 atoms): 1,300 s on 16 vCPUs (AMD EPYC).", "r²SCAN relaxation of the perfect cell in VASP, with core levels (216 atoms): 505 s on 16 vCPUs (AMD EPYC).", "r²SCAN single point in VASP, and its Bader charges in critic2, 2 runs (214 to 216 atoms): 804 to 823 s each on 16 vCPUs (AMD EPYC, Intel Xeon).", "r²SCAN single points without a core hole and with each, in VASP, from a semilocal warm-up, 5 runs (214 to 216 atoms): 653 to 1,050 s each on 16 vCPUs (AMD EPYC, Intel Xeon).", "HSE06 single point without a core hole, in VASP, from a semilocal warm-up, 5 runs (214 to 216 atoms): 1,562 to 2,203 s each on 16 vCPUs (AMD EPYC, Intel Xeon).", "HSE06 single point with a core hole, in VASP, from a semilocal warm-up, 5 runs (214 to 216 atoms): 1,848 to 3,008 s each on 16 vCPUs (AMD EPYC, Intel Xeon).", "PBEsol single points without a core hole and with each, in VASP, from a semilocal warm-up, 5 runs (214 to 216 atoms): 366 to 672 s each on 16 vCPUs (AMD EPYC).", "PBEsol single point without a core hole, in VASP, from a semilocal warm-up (216 atoms): 176 s on 16 vCPUs (Intel Xeon)."]}